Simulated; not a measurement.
{"formula": "TaSe2", "space_group": "P-6m2", "property": "surface energy and work function", "of": {"face": "(0 0 0 1)", "terminations": ["Se, with Ta at 1.67 Å, Se at 3.33 Å, Se at 6.45 Å, Ta at 8.11 Å, Se at 9.78 Å, Se at 12.93 Å and Ta at 14.60 Å beneath it as cut", "Se, with Ta at 1.66 Å, Se at 3.33 Å, Se at 6.49 Å, Ta at 8.15 Å, Se at 9.82 Å, Se at 12.97 Å and Ta at 14.64 Å beneath it as cut"]}, "method": {"name": "r²SCAN+rVV10 on a slab", "program": "dft", "known_error": "In our r²SCAN tests on four faces of Fe and Ni, work functions were 0.25 to 1.0 eV too low, and Fe's mean surface energy matched measurement; other magnets' are untested."}, "notes": ["The slab was started in the crystal's magnetic order, and no other was tried at the face.", "The surface stress is rough: in our test on one face of a metal, it went from 0.8 to 1.9 N/m with the mesh and the thickness.", "Layers, chains or molecules can stay where the learned potential left them, with forces under the limit, so the outer atoms' moves are unsure.", "The moments are sizes, for each element's outermost atoms, however deep those lie. Each is within a sphere whose radius is about 0.4 of its atom's shortest bond, so a change in that bond at the face changes the value by that alone.", "The cut breaks no bond between nearest neighbours.", "The slab's two sides differ, so its energy and stress are their means, and any pair of numbers is in the order of the terminations.", "The slab is bare and stoichiometric. A learned potential (PET-OMat) chose its cut and starting positions, from which r²SCAN+rVV10 relaxed it, with its middle held. A reconstruction may have been missed, and no other thickness was tried.", "The values leave out spin–orbit coupling.", "The remaining notes are on the crystal's structure and ground state.", "The magnetic orders were compared without spin–orbit coupling, which is strong on Ta, and can change which is lowest."], "caution": "The crystal's structure or ground state is in some doubt; see the notes after the results.", "values": {"mean_surface_energy_J_per_m2": 0.19, "cleavage_energy_meV_per_A2": 24.1, "work_function_eV": [5.52, 5.51], "mean_tensile_surface_stress_averaged_over_directions_N_per_m": 0.0, "outer_atoms_move_out_from_slab_middle_A": [{"Se": 0.01}, {"Se": 0.02}], "moment_within_spheres_of_topmost_atoms_μB": [{"Ta": 0.38}, {"Ta": 0.38}], "their_moment_within_spheres_in_the_crystal_μB": [{"Ta": 0.39}, {"Ta": 0.39}]}, "measured": ["Measured on TaSe2 (P63/mmc): work function 5.5 eV (film, 4 layers, in-situ ultraviolet photoemission)."], "structure": {"cell": {"a": 3.455, "c": 25.866}, "sites": [["Ta", "1a", 0, 0, 0], ["Ta", "1d", "1/3", "2/3", 0.5], ["Ta", "2g", 0, 0, 0.2491], ["Se", "2g", 0, 0, 0.4356], ["Se", "2h", "1/3", "2/3", 0.0644], ["Se", "2i", "2/3", "1/3", 0.1849], ["Se", "2i", "2/3", "1/3", 0.3136]], "relaxed_in": "r²SCAN+rVV10", "starting_structure": "a calculated one from the Materials Project", "slab": {"atoms": 12, "thickness_A": 25.9, "surface_cell": {"a": 3.46, "b": 3.46, "gamma": 120.0}}}, "ground_state": {"method": "r²SCAN+rVV10", "program": "dft", "energy_above_hull_meV_per_atom": 0, "magnetic_order": "ferromagnetic", "kind_of_order_is_decided_in_this_method": false}, "notes_on_the_results": {"notes": ["Another cut of this face gives 0.19 J/m², as the mean of its two sides.", "The remaining notes are on the crystal's structure and ground state.", "The magnetic order is undecided, since the lowest states are too close to rank with confidence. DFT often gives a metal weak moments that the real one lacks, so this one's may not be real.", "Spin–orbit coupling takes the ground state's density of states at the Fermi level from 0.45 to 0.61 per eV per atom. So large a change may come from a sharp peak, and is then unreliable.", "Spin–orbit coupling takes the ground state's largest spin moment from 0.41 to 0.27 μB."]}, "run_times": {"this_property": ["The learned potential PET-OMat, first guess at the structure, which DFT may not use (12 atoms): 9 s on 4 vCPUs (Intel Xeon).", "The learned potential PET-OMat, screening and relaxations of candidate slabs (at most 96 atoms, 12 faces): 2.7 min on 16 vCPUs (Intel Xeon).", "r²SCAN+rVV10 relaxation in a fixed cell, 2 runs (12 atoms, 121 k-points, spin-polarised, cell with vacuum): 23 s (3 steps) and 26 s (4 steps) on 16 vCPUs (AMD EPYC).", "r²SCAN+rVV10 single point, 3 runs (12 atoms, spin-polarised): from 25 s (256 k-points, cell with vacuum) to 44 s (768 k-points) on 16 vCPUs (AMD EPYC), summing to 1.8 min.", "Together these used 85 vCPU-minutes.", "These runs were for 2 cuts of its faces together."]}}